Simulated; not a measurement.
{"formula": "Mg8IrBi2", "space_group": "C2/m", "property": "relaxed structure and formation energy", "method": {"name": "r²SCAN", "program": "dft", "known_error": "On alloys and other crystals with few anions or none in our tests, it missed measured formation enthalpies by 0.05 eV per atom and volumes by 1.5% on average. Its competing phases and elements may have used any of our builds. Put on one zero, their energies agreed within 0.13 meV per atom in nine of ten, but about one magnetic run in fifty ended in another state."}, "notes": ["The values with spin–orbit coupling rest on a further run, with no atom moved. All the others leave it out. In our tests on four compounds of Pb, formation energies lay 0.12 eV per atom below measured enthalpies on average without the coupling, and 0.03 below with it.", "The hull is built from a list of measured and predicted phases of these elements, in the same method. Most of those were relaxed by a learned potential and then loosely by DFT, which in a few left the potential's cell as it was.", "In our tests the cohesive energies of 22 transition metals missed by 0.4 eV per atom on average, and a compound carries its elements' errors in proportion.", "Without spin–orbit coupling, which lowers free atoms of Tl, Pb, Bi and Po, the cohesive energy is too high.", "The states at the Fermi level are averaged over about 0.1 eV.", "A label such as Mg1 counts that element's sites, in the structure's order.", "The formation energy is relative to hcp Mg, fcc Ir and rhombohedral Bi.", "Our list of phases has no other structure of this formula, so none was compared."], "values": {"formation_energy_eV_per_atom": -0.2, "energy_above_hull_meV_per_atom": 89, "cohesive_energy_eV_per_atom": 2.51, "band_gap_eV": 0.0, "states_at_fermi_level_per_eV_per_atom": 0.28, "unenhanced_sommerfeld_coefficient_mJ_per_K2_per_mol_of_atoms": 0.65, "density_g_per_cm3": 5.32, "volume_Å3_per_atom": 22.82, "magnetic_order": "none", "formation_energy_with_spin_orbit_eV_per_atom": -0.178, "band_gap_with_spin_orbit_eV": 0.0, "states_at_fermi_level_with_spin_orbit_per_eV_per_atom": 0.32, "dimensions_of_bonding": 3, "is_polar": false, "nearest_neighbours_Å": {"Mg–Ir": 2.65, "Mg–Mg": 2.73, "Mg–Bi": 2.97}, "neighbours": {"Mg1": "2 Ir at 2.66 and 2.71 Å, 7 Mg at 2.73 to 3.29 Å and 2 Bi at 3.25 Å", "Mg2": "7 Mg at 3.05 to 3.40 Å and 4 Bi (2 at 3.22 and 2 at 3.29 Å)", "Mg3": "4 Bi (1 at 2.97, 2 at 3.30 and 1 at 3.52 Å) and 7 Mg at 3.06 to 3.44 Å", "Mg4": "2 Ir at 2.65 Å, 7 Mg (1 at 2.74 and 6 at 3.08 to 3.29 Å) and 2 Bi at 3.25 and 3.31 Å", "Ir": "8 Mg (4 at 2.65, 2 at 2.66 and 2 at 2.71 Å) [cube]", "Bi": "12 Mg at 2.97 to 3.52 Å [cuboctahedron]"}, "lowest_mixture_of_other_formulas": [{"formula": "Mg3Bi2", "space_group": "Ia-3", "share_of_atoms": 0.455, "formation_energy_eV_per_atom": -0.324, "structure_is_from": "the Materials Project"}, {"formula": "Mg44Ir7", "space_group": "F-43m", "share_of_atoms": 0.403, "formation_energy_eV_per_atom": -0.228, "structure_is_from": "the Materials Project"}, {"formula": "Mg3Ir", "space_group": "P6_3cm", "share_of_atoms": 0.142, "formation_energy_eV_per_atom": -0.35, "structure_is_from": "the Materials Project"}], "energy_above_that_mixture_meV_per_atom": 89}, "structure": {"cell": {"a": 23.973, "b": 4.549, "c": 4.627, "beta": 95.58}, "sites": [["Mg", "4i", 0.0573, 0, 0.535], ["Mg", "4i", 0.144, 0, 0.0952], ["Mg", "4i", 0.2509, 0, 0.7793], ["Mg", "4i", 0.4428, 0, 0.9509], ["Ir", "2a", 0, 0, 0], ["Bi", "4i", 0.3456, 0, 0.4112]], "relaxed_in": "r²SCAN", "before_relaxation": {"source": "a calculated one from the Alexandria database", "space_group": "C2/m", "cell": {"a": 23.965, "b": 4.618, "c": 4.677, "beta": 97.49}, "sites": [["Mg", "4i", 0.0579, 0, 0.544], ["Mg", "4i", 0.145, 0, 0.1152], ["Mg", "4i", 0.2505, 0, 0.776], ["Mg", "4i", 0.442, 0, 0.9436], ["Ir", "2a", 0, 0, 0], ["Bi", "4i", 0.3421, 0, 0.3864]]}}, "notes_on_the_results": {"notes": ["DFT reaches this structure both by itself and after a learned potential has taken the relaxation's first steps. No distortion of lower symmetry was looked for, except any that an order of spins or orbitals brings, so the crystal may be unstable against one.", "No moments survive from a start with parallel spins."]}, "run_times": {"relaxation_and_ground_state": ["The learned potential PET-MAD, first guess at the structure, which DFT may not use (11 atoms): 13 s on 4 vCPUs (AMD EPYC).", "r²SCAN single point, 3 runs (11 atoms): from 11 s (128 k-points, light settings) to 13 s (35 k-points, spin-polarised) on 4 vCPUs (AMD EPYC), summing to 36 s.", "r²SCAN single point, 2 runs (11 atoms): 9 s (128 k-points, spin-polarised, light settings) and 11 s (432 k-points) on 16 vCPUs (AMD EPYC).", "r²SCAN relaxation, 2 runs (11 atoms): 11 s (60 k-points, 6 steps) and 21 s (160 k-points, 9 steps) on 16 vCPUs (AMD EPYC).", "r²SCAN single point with band energies (11 atoms, 200 k-points, bands at 256 k-points): 11 s on 16 vCPUs (AMD EPYC).", "r²SCAN single point with density of states (11 atoms, 100 k-points, 800-point k-mesh for the density of states): 16 s on 16 vCPUs (AMD EPYC).", "r²SCAN+SOC single point with density of states (11 atoms, 100 k-points, 800-point k-mesh for the density of states): 40 s on 16 vCPUs (AMD EPYC).", "Together these used 35 vCPU-minutes."]}}